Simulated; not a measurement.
{"formula": "Cu3NbSe3S", "space_group": "R3m", "property": "lattice thermal conductivity", "of": {"temperature_K": 600}, "method": {"name": "the phonons' Boltzmann equation with three-phonon, four-phonon and isotope scattering, and wave-like tunnelling between branches, on forces from r²SCAN", "program": "The DFT code, phono3py 4.13 and FourPhonon 1.3, with our own scripts for the force constants", "known_error": "In our test of r²SCAN near 300 K on 7 crystals with such strongly damped phonons, it was typically a factor of 1.4 from the measured value, and mostly too low."}, "notes": ["Se and S are ordered here on sites with like surroundings, over which a real sample may mix them at random. The conductivity is the ordered model's. Scattering by disorder is left out, so the disordered alloy's may be several times lower, above all where it mixes unlike masses.", "The conductivity is a mean over directions, for the perfect lattice as it is at 0 K, whether or not that survives to this temperature.", "The force constants were fitted to the forces in 170 randomly displaced supercells, with Born charges found by perturbation theory with r²SCAN.", "The strongest bonds set the cubic forces' share, which says little of a loosely held atom.", "The carriers' medians are weighted by the heat that each mode carries, and that of the free path needn't be the product of the other two. These medians follow whichever modes still carry the heat, so more scattering can raise them.", "Branches are counted from the lowest at each wavevector.", "The phonons' mesh has 1,701 wavevectors, and a listed mode's share of the heat is that of all its equivalent wavevectors together. The modes nearest Γ also stand for the longer waves that the mesh misses, so their shares, and those of the lowest frequencies, depend on the mesh. The four-phonon rates are sampled at random, so the lifetime and share of a mode that is scattered mostly that way can be far off.", "Tunnelling between branches is in the conductivity, and is left out of the shares of the heat and of the medians.", "Wavevectors q are in the reciprocal axes of the conventional cell.", "The remaining notes are on the crystal's structure and ground state.", "r²SCAN puts Cu's and Ag's filled d levels too high, so such a compound's gap is typically 0.6 to 1.1 eV too narrow, and can close."], "caution": "Some of these results are doubtful; see the notes after them.", "values": {"conductivity_W_per_m_K": 2.3, "conductivity_by_axis_W_per_m_K": {"a": 2.3, "b": 2.3, "c": 2.2}, "isotopically_pure_conductivity_W_per_m_K": 2.3, "conductivity_in_100_nm_grains_W_per_m_K": 1.6, "frequency_below_which_heat_is_carried_in_100_nm_grains_cm-1": {"50%": 46, "90%": 71}, "percent_of_heat_by_the_lowest_three_branches_in_100_nm_grains": 89, "lattice_thermal_diffusivity_mm2_per_s": 1.2, "isochoric_heat_capacity_MJ_per_m3_K": 1.84, "heat_carriers": {"median_free_path_nm": 30, "median_speed_km_per_s": 2.0, "median_lifetime_ps": 13, "percent_of_heat_capacity_that_carries_half_the_heat": 1.0}, "frequency_below_which_heat_is_carried_cm-1": {"50%": 40, "90%": 67}, "percent_of_heat_by_frequency_cm-1": {"0 to 20": 13, "20 to 30": 23, "30 to 40": 14, "40 to 50": 18, "50 to 60": 13, "60 to 70": 11, "70 to 80": 4, "over 80": 4}, "percent_of_heat_by_branch": {"1": 27, "2": 29, "3": 36, "4": 5, "5": 2, "6": 1, "7 to 24": 1}, "modes_that_carry_the_most_heat": [{"branch": 3, "at": "q = (1/9, 0, 0)", "equivalent_wavevectors": 6, "frequency_cm-1": 21, "speed_km_per_s": 3.8, "lifetime_ps": 40, "percent_of_heat": 4.0}, {"branch": 3, "at": "q = (0, 1/9, 1/7)", "equivalent_wavevectors": 6, "frequency_cm-1": 26, "speed_km_per_s": 3.5, "lifetime_ps": 39, "percent_of_heat": 2.8}, {"branch": 1, "at": "q = (1/9, 0, 0)", "equivalent_wavevectors": 6, "frequency_cm-1": 12, "speed_km_per_s": 2.3, "lifetime_ps": 62, "percent_of_heat": 2.3}, {"branch": 2, "at": "q = (1/9, 0, 0)", "equivalent_wavevectors": 6, "frequency_cm-1": 13, "speed_km_per_s": 2.4, "lifetime_ps": 53, "percent_of_heat": 2.1}, {"branch": 3, "at": "q = (1/9, 0, 1/7)", "equivalent_wavevectors": 6, "frequency_cm-1": 29, "speed_km_per_s": 3.8, "lifetime_ps": 22, "percent_of_heat": 1.9}, {"branch": 3, "at": "q = (1/9, 1/9, 1/7)", "equivalent_wavevectors": 12, "frequency_cm-1": 39, "speed_km_per_s": 3.4, "lifetime_ps": 14, "percent_of_heat": 1.6}, {"branch": 2, "at": "q = (1/9, 1/9, 1/7)", "equivalent_wavevectors": 12, "frequency_cm-1": 24, "speed_km_per_s": 2.4, "lifetime_ps": 28, "percent_of_heat": 1.5}, {"branch": 1, "at": "q = (0, 1/9, 1/7)", "equivalent_wavevectors": 6, "frequency_cm-1": 15, "speed_km_per_s": 2.2, "lifetime_ps": 54, "percent_of_heat": 1.5}], "heat_capacity_weighted_anharmonic_linewidth_percent_of_frequency": 5.3, "that_linewidth_without_four_phonon_scattering_percent": 2.1, "cubic_forces_at_classical_thermal_displacements_percent_of_harmonic": 26, "four_phonon_percent_of_heat_carrying_phonons_scattering": 20, "tunnelling_percent_of_conductivity": 4}, "structure": {"cell": {"a": 7.883, "c": 9.884}, "sites": [["Cu", "9b", 0.1635, 0.8365, 0], ["Nb", "3a", 0, 0, 0.1702], ["Se", "9b", 0.1693, 0.8307, 0.2502], ["S", "3a", 0, 0, 0.9359]], "relaxed_in": "r²SCAN", "starting_structure": "a calculated one from the Open Quantum Materials Database"}, "ground_state": {"method": "r²SCAN", "program": "dft", "energy_above_hull_meV_per_atom": 0, "magnetic_order": "none"}, "notes_on_the_results": {"notes": ["The conductivity would be 30% higher without four-phonon scattering, and 1% lower in the relaxation-time approximation.", "Our own correction for the longest sound waves, which phono3py's mesh samples poorly, gives 9% of the conductivity.", "The grains' walls are taken to scatter every phonon. The conductivity in grains includes 0.10 W/(m K) of tunnelling, which was calculated again with the walls' scattering added to the modes' widths.", "Tunnelling isn't calculated again for the mean values without four-phonon scattering and with one isotope of each element, but is held at 0.10 W/(m K).", "By the fitted force constants, the lowest optical mode at Γ is 77 cm⁻¹, moving the atoms mostly perpendicular to c, with 61% of its kinetic energy on Cu and 39% on Se; and the lowest mode of the waves that double the cell, at q = (0, 1/2, 1), is 41 cm⁻¹, with 53% of its kinetic energy on Cu and 42% on Se. A mode can be low because its atoms are heavy, so these shares needn't show which atom is held most loosely.", "At 600 K its phonons are strongly damped. Heat then also shifts their frequencies, which is left out, and can change the value by a third or more.", "A separate calculation of its harmonic spectrum, by frozen waves, found no imaginary mode at its own wavevectors."]}, "run_times": {"this_property": ["Drawing of randomly displaced supercells: 1 s on 4 vCPUs (AMD EPYC).", "r²SCAN single point, 42 runs: from 9 s (40 atoms, 2×2×2 k-mesh) to 18 s (40 atoms, 16 k-points) on 16 vCPUs (AMD EPYC), summing to 8.9 min.", "r²SCAN single point, 132 runs: from 9 s (24 atoms, 2×2×2 k-mesh) to 43 s (32 atoms, 12 k-points) on 4 vCPUs (AMD EPYC), summing to 51 min.", "r²SCAN DFPT permittivity and Born charges with their ground state (8 atoms, 108 k-points, further k-points of its own for the field's response): 15 s on 16 vCPUs (AMD EPYC).", "phono3py and FourPhonon, phonon Boltzmann transport with three-phonon scattering and randomly sampled four-phonon processes, after a fit of force constants to given forces (8 atoms, 1,701 three-phonon q-points): 2.8 min on 16 vCPUs (AMD EPYC).", "Together these used 6.5 vCPU-hours."]}}